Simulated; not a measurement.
{"step": "MoO(NH2)Cl3* → MoO(HCl)(NH)Cl2*", "face": "β-Mo₂N(001)", "about": "Part of a network of reactions for the thermal atomic layer deposition of Mo2N on itself. The slab was cut from the crystal at rev-vdW-DF2's lattice (a = 4.244, c = 7.987 Å), and is 10.3 Å thick, with its lowest 67% of atoms held and Mo and N outermost. In rev-vdW-DF2 it had the lowest surface energy of 12 endings with the film's own formula, of 8 low-index faces that aren't polar, each in its smallest cell. In rev-vdW-DF2's tests of this slab with Cl, CO and an adatom, a finer k-mesh than the energies' moved an energy of adsorption by up to 0.03 eV (1.3%), a wider cell (where the site was the same) by 0.01 eV (0.4%), and more held layers by 0.01 eV (0.6%), where the percentages are of those energies' mean size. In rev-vdW-DF2 3.5% of the bulk crystal's phonon modes are imaginary, down to 125i cm⁻¹, so it may distort, though this slab didn't. By that functional's static energies this ending would take up more N wherever the film is stable, so a lone fragment here binds to a face that would probably be partly covered. Vibrations are taken on a rigid slab, so by the reduced mass the stretch of a bond to one of its N, other than H's, can be a quarter or more too low. The film is taken to be this form of the crystal, though it may grow in another, or be amorphous.", "method": "Plane-wave PAW DFT in our DFT code. rev-vdW-DF2 made the structures and vibrations, from starts that learned potentials proposed, and r²SCAN+rVV10, optB88-vdW and RPBE are single points on those structures. optB88-vdW is close kin to rev-vdW-DF2, so their agreement shows little, and RPBE has no dispersion, so it binds large fragments too weakly. A star marks what is adsorbed. Each fragment is alone in its cell on a clean face, where a film that grows is crowded and rough. Energies are electronic, with no zero-point energy unless they say so. The slab is Mo72N36, with its lowest 72 atoms held, in a cell of 1.08 nm² by 27.5 Å, with a dipole correction. Its k-mesh is 2×2 shifted for structures and 3×3 shifted for energies, which are extrapolated from a Gaussian smearing of 0.2 eV. Each energy had a search for lower electronic states. rev-vdW-DF2's also tested for a magnet, and the other methods have spin only where it found one. Wavenumbers are with the slab held still, so by the reduced mass the stretch of a bond to one of its atoms is too low, by up to about half where that atom is much the lighter. Reactants and products are each at their lowest found, and apart, from runs that aren't among those timed here. Atoms count as bonded within 1.22 times the sum of their covalent radii plus 0.1 Å, and hollows of different stacking aren't told apart.", "search": "The learned potential PET-MAD began 18 scans and 40 guesses with the bonds half made, and refined the lowest, which it also tried at 24 other places. Another learned potential climbed from 32 copies of the lowest tops. DFT tried 1 of the lowest paths, and a lower one may exist. Moves between sites and conformers are taken to be faster than the step. One calculator jumped between all these structures, which is the likely cause of any warning on its trajectory's energy.", "known_errors": ["Against 15 barriers of small molecules on Ru, Rh, Ir and NiAl, derived from measurements (three are those of functionals that match molecular beams, one of them RPBE), the mean absolute error was 0.41 eV (46% of the mean size) in rev-vdW-DF2, 0.50 (55%) in r²SCAN+rVV10, 0.35 (39%) in optB88-vdW and 0.16 (18%) in RPBE. On average rev-vdW-DF2 put the 7 from the gas 0.56 eV (77%) too low, the 5 splittings on the surface 0.29 eV (31%) too low and the 3 recombinations 0.28 eV (22%) too high. In rev-vdW-DF2, 29 differences between them of over 0.2 eV (0.87 on average) were 58% off, and 86% had the right sign. So rev-vdW-DF2 missed our pass mark (0.2 eV and 25%, with differences under 50% off and 85% right in sign). RPBE met it. Trends between faces are barely tested. No measured case had a halogen, a precursor or a large ligand, or was on Mo or a silicide.", "In all 26 whole reactions that were checked against tabulated enthalpies (of metal halides, carbonyls and RuO₄), all four methods put the way from the gaseous precursor to the film too far uphill, by a mean 1.6 to 1.9 eV a molecule (47% to 57% of the mean size). Their spread doesn't show this error, and how it's shared among the steps is unknown.", "A random 162 steps were searched again on PET-MAD alone, about three times as hard and from another seed. In rev-vdW-DF2 its top was over 0.1 eV lower (about 14% of a typical barrier) in 24, and that much higher in 11. Only 10 of the lower ones were converged saddles that lead to the products, and those were at most 0.5 eV lower.", "As a test of the program alone, VASP made r²SCAN+rVV10 single points on the same structures for 1099 steps of smaller fragments without spin. Its barriers differed from our DFT code's by a mean 0.004 eV (0.6% of their mean size), and by at most 0.03."], "outcome": "On the lowest proposed path DFT couldn't converge this step's saddle, so the barrier is only an estimate, which may be too high or too low. The top is no stationary point: DFT relaxed it with its reacting coordinates held where PET-MAD's path was highest, and with springs on any other bond within the adsorbate that was about to part. ", "reaction_energy_eV": {"rev-vdW-DF2": 1.39, "r²SCAN+rVV10": 1.49, "optB88-vdW": 1.4, "RPBE": 1.33, "range": "0.16 eV, 11% of their mean size (0.10 eV without RPBE)", "signs": "agree"}, "in_rev-vdW-DF2": {"apart": {"MoO(NH2)Cl3*": "Mo to 4 Mo; Cl to 1 Mo (×2); N to 1 Mo; O to 1 Mo", "MoO(HCl)(NH)Cl2*": "Mo to 4 Mo; Cl to 1 Mo (×2); N to 1 Mo; O to 1 Mo"}, "at_the_top": {"bonds_to_the_slab_Å": {"Mo1–Mo(s)": [2.76, 2.77, 2.88, 3.0], "Cl2–Mo(s)": [2.46], "Cl4–Mo(s)": [2.46], "N5–Mo(s)": [2.02], "O8–Mo(s)": [1.99]}, "own_bonds_Å": {"Mo1–Cl2": 2.48, "Mo1–Cl3": 2.75, "Mo1–Cl4": 2.54, "Mo1–N5": 2.01, "N5–H6": 1.03, "Cl3–H7": 1.36, "Mo1–O8": 1.84}, "bader_charge_e": -1.48, "bader_charges_e": {"Mo1": 1.42, "Cl2": -0.57, "Cl3": -0.38, "Cl4": -0.58, "N5": -1.19, "H6": 0.36, "H7": 0.36, "O8": -0.92}, "work_function_eV": {"clean": 4.15, "with_it": 4.67}, "d_band_centre_of_the_bonded_atoms_when_clean_eV": -0.3, "largest_move_of_a_slab_atom_Å": 0.14, "wavenumbers_cm-1": "226i 54 73 100 108 130 158 182 204 217 235 261 269 298 306 447 489 545 631 675 694 905 1912 3335"}}, "run_times": ["a search for a fragment's poses with the learned potential PET-MAD (116 atoms): 1,462 s on 16 vCPUs (AMD EPYC).", "a search for a step's saddles with the learned potential PET-MAD (116 atoms): 3,207 s on 16 vCPUs (Intel Xeon).", "rev-vdW-DF2 search for a saddle and its ends in our DFT code, with the learned potential PET-MAD choosing the steps (116 atoms): 1,176 s on 16 vCPUs (AMD EPYC).", "rev-vdW-DF2 relaxation of a slab in our DFT code (108 atoms): 56 s on 16 vCPUs (AMD EPYC).", "rev-vdW-DF2 single point on a slab in our DFT code, with a search for lower electronic states, 3 runs (108 to 116 atoms): 31 to 1,487 s each on 16 vCPUs (AMD EPYC, Intel Xeon).", "r²SCAN+rVV10 single point on a slab in our DFT code, with a search for lower electronic states, 2 runs (108 to 116 atoms): 227 to 531 s each on 16 vCPUs (AMD EPYC, Intel Xeon).", "optB88-vdW single point on a slab in our DFT code, with a search for lower electronic states, 2 runs (108 to 116 atoms): 95 to 165 s each on 16 vCPUs (Intel Xeon).", "RPBE single point on a slab in our DFT code, with a search for lower electronic states, 2 runs (108 to 116 atoms): 104 to 122 s each on 16 vCPUs (Intel Xeon).", "searches for saddles and their ends with a learned potential, and not DFT (116 atoms): 41 s on one shared H100.", "rev-vdW-DF2 force constants of an adsorbate by finite differences in our DFT code, 2 runs (116 atoms): 487 to 524 s each on 16 vCPUs (AMD EPYC)."]}